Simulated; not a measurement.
{"formula": "Fe6BP", "space_group": "C2", "property": "plasma frequency and Fermi velocity", "method": {"name": "r²SCAN", "program": "The DFT code and BoltzTraP2 26.3.1", "known_error": "In our tests on 28 metals, its plasma frequencies missed the measured ones by 13% in the median and were mostly too high, most of all in the magnets Fe and FeSn, at 1.7 and 2.6 times the measured."}, "notes": ["BoltzTraP2 interpolated the bands from 861 irreducible k-points. The sums over the Fermi surface are at 300 K, without spin–orbit coupling. The plasma frequency is Drude's, unscreened. All electrons are taken to have one mean free path λ, which isn't calculated. Correlations that make electrons heavier are left out.", "These are the figures of the magnetic order that is given, and can change much with that order.", "The remaining notes are on the crystal's structure and ground state.", "r²SCAN puts the magnetic metals Cr, Fe and Co too low in energy beside many of their compounds, so one that has been made can seem unstable, most of all where that element is among its competing phases.", "r²SCAN can give a metal moments that are too large, or that the real one lacks, and can choose the wrong order."], "structure": {"cell": {"a": 12.445, "b": 4.327, "c": 8.534, "beta": 132}, "sites": [["Fe", "4c", 0.0229, 0, 0.3802], ["Fe", "4c", 0.082, 0.2512, 0.97], ["Fe", "4c", 0.0955, 0.763, 0.1858], ["Fe", "4c", 0.1345, 0.4933, 0.6509], ["Fe", "4c", 0.1707, 0.7536, 0.9507], ["Fe", "4c", 0.2049, 0.259, 0.3995], ["B", "4c", 0.027, 0.5106, 0.3227], ["P", "4c", 0.2112, 0.9972, 0.7421]], "relaxed_in": "r²SCAN", "starting_structure": "a calculated one from the Materials Project"}, "values": {"plasma_frequency_eV": 2.75, "rms_fermi_velocity_1e5_m_per_s": 2.48, "resistivity_times_mean_free_path_1e-16_ohm_m2": 21.7, "lowest_plasma_frequency_eV": 2.2, "highest_plasma_frequency_eV": 3.28, "resistivity_times_mean_free_path_along_best_axis_1e-16_ohm_m2": 16.6, "resistivity_times_mean_free_path_along_worst_axis_1e-16_ohm_m2": 29.0, "spin_polarisation_of_current_percent": 74}, "ground_state": {"method": "r²SCAN", "program": "dft", "energy_above_hull_meV_per_atom": 21, "magnetic_order": "ferromagnetic"}, "notes_on_the_results": {"notes": ["The plasma frequency is 3.28 eV along b, 2.67 along a and 2.20 normal to the ab plane, with a root mean square of 2.75.", "The resistivity times λ is 16.6 × 10⁻¹⁶ Ω m² along b, 23.0 at 4° from a and 29.0 at 4° from the normal to the ab plane, with a harmonic mean of 21.7.", "The mean plasma frequency is 2.57 eV for the majority spin and 0.98 eV for the minority spin, which add in squares. In these sums the two spins have 0.14 and 0.36 states per eV and atom, with root-mean-square velocities of 4.35 and 1.05 × 10⁵ m/s. With one relaxation time, the current's spin polarisation is 74%, in favour of the majority spin."]}, "run_times": {"this_property": ["r²SCAN single point with band energies, 10 runs (16 atoms, 576 k-points, spin-polarised): from 70 s (bands at 160 k-points) to 5.7 min (bands at 287 k-points) on 16 vCPUs, summing to 20 min.", "BoltzTraP2, band interpolation and Boltzmann transport, 3 runs (16 atoms): from 7 s (15 bands, 328 irreducible k-points) to 8 s (15 bands, 861 irreducible k-points) on 4 vCPUs (AMD EPYC), summing to 23 s.", "Together these used 5.3 vCPU-hours."]}}